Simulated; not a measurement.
{"film": "amorphous Zn₂SiO₄", "gas": "HCl", "bond": "Si–O", "reaction": "Si–O + HCl → Si–Cl + H–O", "method": "Plane-wave PAW DFT in VASP 6.6.1, at Γ, in fixed periodic cells with one molecule and no spin. The learned potential PET-MAD, with D3(BJ), proposed paths from each bond's roomiest sides, chose the bonds that DFT repeats, and chose the optimiser's steps. r²SCAN+rVV10 converged every minimum and saddle on its own forces at 400 eV, and relaxed down both sides of each saddle. Vibrations, and the energies that an outcome or a doubt quotes, are also at those settings. The other energies are single points at those structures, at 600 eV and with harder PAW datasets for most non-metals, in r²SCAN+rVV10, r²SCAN, rev-vdW-DF2 and PBE0-D3(BJ), of which the last three may prefer other structures. The top and the products were also tried as a triplet and with opposed spins, in r²SCAN+rVV10.", "cells": "The film is modelled by 5 periodic cells, with no surface, which were chosen from 8 for a low energy and a wide gap. They were quenched from the melt, with springs to keep hot anions from pairing: 5 by the learned potential NEP89, under 1 GPa, at a median of about 8 K/ps. The learned potential PET-MAD-S 1.6 then annealed each briefly and kept whichever of 320 or more local disturbances lowered it, and r²SCAN+rVV10 relaxed it to zero stress. This record uses 3 of them, with their atoms relaxed again in VASP.", "atoms_in_a_cell": {"O": 64, "Si": 16, "Zn": 32}, "check_against_measurements": "These reactions missed our check against the literature, which is thin, and covers only H₂O and H₂ at Si–O, Ge–O, Si–Si and Si–N. With zero-point energies, r²SCAN+rVV10's lowest energies of reaction were 0.5 to 1.6 eV under four measured enthalpies, in silica, a sodium silicate and amorphous silicon, with one sign right. That mean error of 1.1 eV, or 530% of their size, misses both our first mark of 35% and the looser 0.3 eV that replaced it. Looking afterwards, we found each measured value between our lowest and typical ones, so these quickly made cells' most strained bonds are probably weaker than those that such measurements see. Only two of three measured orders were right, as H₂ came out harder to free from silicon than from its nitride. Two barriers met their mark of 25% on average, which says little: H₂'s release from silicon was 36% too high, and SiO₂'s typical barrier for H₂O matched a value that a model only extrapolates from the growth of cracks.", "known_errors": "In 14 such reactions of small molecules, all four functionals put the top too low against CCSD(T), by 0.16 to 0.23 eV on average (12 to 18%). So their agreement doesn't bound the error, and a rate may be 10³ to 10⁴ times too high at 25 °C, though tunnelling would raise the true one. Their energies of reaction were 0.03 to 0.05 eV off (4 to 8%). At 26 bonds in films, none of them a sulphide or selenide, our second DFT code agreed in r²SCAN+rVV10 to about 0.01 eV (1 to 2%). So did a 2×2×2 mesh, but for In₂O₃ and silicon's Si–Si, where it was 0.05 to 0.08 eV higher (3 to 13%). The search can miss the molecule's lowest pose near a bond, which leaves a barrier too low. The rest is by the learned potential. In a cell twice as wide, tops moved by 0.05 eV on average (3%) and products by 0.08 eV (13%), mostly down. The choice of random bonds leaves a typical value unsure by about 0.2 eV (11% of a top, and 27% of an energy of reaction), and a lowest value depends on these cells' few most strained bonds. The search is less sure in a film with a metal. In three of six such cases, twice the effort found a top or products 0.3 to 0.4 eV lower (about half the lowest values' mean size). It moved medians by up to 0.4 eV (45% of their mean size) for H₂O, and by up to 1.9 eV (160%) for HBr in Al₂O₃, so a large molecule's typical values in a dense film mean little.", "definitions": "The molecule H–Y splits across one of the film's bonds M–X, to give M–Y and X–H. Here M is Si, X is O, and Y is the molecule's Cl. In a silicate X may have no second Si, so that the reaction there cuts no bridge between two Si. Energies over the free gas include the strain of making room in a cell of fixed volume, which a surface would spare, and which can outweigh the bonds' own energies in a dense film or for a large molecule. The molecule reacts alone, inside the film. A second molecule, a surface, a charge or a radical can lower the barrier greatly. Other reactions, as where H goes to an atom that isn't bonded to M, weren't searched, and may be easier or end lower. These products too may lie lower once they have moved further apart. The top is the path's highest saddle, and the barrier counts from the lowest minimum found before it, which is usually the intact molecule near the bond or bound to M. Its way through the film to that minimum isn't included, and may be the slower step. The potential also proposed other forms of the molecule and of the products near the path's two ends, and the ways between those and the path weren't followed. The energy of reaction is that of the products' lowest form found. Where the film relaxed lower once the gas was taken away, energies count from that. Rates are for one bond, by harmonic transition-state theory, with no tunnelling or back reaction. Only the molecule, M, X and X's own H vibrate, none more softly than 60 cm⁻¹. A prefactor goes with the barrier as given, and so holds the zero-point term. The rate at 1 bar is the rate once there times the chance that a molecule is there, in equilibrium with an ideal gas, and free energies have each gas at 1 bar. The film needn't last at these temperatures.", "search": "The cells have 192 such bonds. The potential searched 24 at random, and 24 more whose tops or products were their cell's lowest in a quicker look at the rest. At the random ones it found products that didn't last at 18, no path at 2, the molecule falling apart once it was put there at 2, a saddle at 1 and the molecule splitting at another bond first at 1. Those counts aren't DFT's.", "summary_eV": {"the lowest top over the free gas": {"note": "Of the 7 bonds studied, the molecule splits at another bond first at 5 and falls apart with no barrier once it's put there at 2. The lowest start with no barrier lies about 3.3 eV over the free gas, in r²SCAN+rVV10."}, "the barrier at the bond with the lowest top": {"note": "Of the 7 bonds studied, the molecule splits at another bond first at 5 and falls apart with no barrier once it's put there at 2."}, "the lowest energy of reaction": {"r²SCAN+rVV10": -0.48, "r²SCAN": -0.09, "rev-vdW-DF2": -0.28, "PBE0-D3(BJ)": -0.37}, "a typical top over the free gas": {"note": "Of the 3 typical bonds studied, the molecule splits at another bond first at 1 and falls apart with no barrier once it's put there at 2."}, "a typical barrier": {"note": "Of the 3 typical bonds studied, the molecule splits at another bond first at 1 and falls apart with no barrier once it's put there at 2."}, "a typical energy of reaction": {"r²SCAN+rVV10": 1.54, "r²SCAN": 1.93, "rev-vdW-DF2": 1.75, "PBE0-D3(BJ)": 1.56, "note": "It's over 3 bonds. The potential found a path of this reaction's own at only 3 of 24 random bonds. M and X stay bonded at 2 of them. A doubt at one of them: With the gas taken from the path's start, the film relaxes to a form 0.56 eV over its first, so energies over the bare film may be too high by as much."}}, "methods_agree_on": {"the sign of the lowest energy of reaction": true, "the sign of a typical energy of reaction": true, "the order of their energies of reaction": false}, "bonds": [{"cell": 1, "atoms_M_and_X": [72, 19], "chosen_for": "a low top", "outcome": "By DFT, the molecule splits at another bond first, so only these products are given, as DFT relaxed them from the potential's.", "over_the_free_gas_and_the_bare_film_eV": {"products": {"r²SCAN+rVV10": 1.39, "r²SCAN": 1.8, "rev-vdW-DF2": 1.6, "PBE0-D3(BJ)": 1.44}}, "r²SCAN+rVV10": {"zero-point_energies_to_add_eV": {"products": 0.15}, "bare_film": {"M's_neighbours_Å": "O 1.63, O 1.63, O 1.64, O 1.65", "X's_neighbours_Å": "Si 1.63, Zn 1.92, Zn 2.05", "angles_at_X_from_M_degrees": [98, 110], "distances_Å": {"M–X": 1.63}, "Bader_charges": {"M": 3.22, "X": -1.48}, "gap_at_Γ_eV": {"r²SCAN+rVV10": 2.72, "PBE0-D3(BJ)": 4.84}}, "products": {"distances_Å": {"M–X": 2.73, "M–Y": 2.14, "Y–H": 3.7, "X–H": 0.97}, "Bader_charges": {"M": 3.15, "X": -1.27, "Y": -0.74, "H": 0.59}, "Y's_neighbours_Å": "Si 2.14, Zn 2.39", "other_bonds_changed": {"made": {"Zn–Cl(Y)": 1}}, "gap_at_Γ_eV": {"r²SCAN+rVV10": 2.74, "PBE0-D3(BJ)": 4.83}}, "atoms_about_M_in_the_products_Å": "Si(M) 0.00 0.00 0.00; O -1.16 -0.64 -0.91; O 0.59 -0.96 1.16; O -0.36 1.45 0.64; Cl(Y) 1.67 0.85 -1.04; O(X) 1.41 -1.86 -1.43; Zn 1.80 0.18 2.25; O -2.38 -0.07 1.68; Si -0.59 2.92 -0.05; Zn -2.43 -1.68 0.49; Zn -0.05 -1.35 -2.77; Zn 3.04 -1.04 -0.55; O -0.20 0.64 -3.20; Zn 1.34 -2.84 0.92; H(H) 1.55 -2.80 -1.58; O 0.31 -4.08 -0.20; O -0.86 -3.25 -2.53; O 3.33 -2.80 0.27; Si -1.02 -4.08 -1.14; O 1.41 2.87 -3.06; O 0.94 -2.11 -4.41; O 3.42 -2.06 -3.34; Si 2.36 -2.89 -4.27; O 2.28 -4.42 -3.82", "rates": {"25 °C": {"free_energy_of_reaction_eV": 1.99}, "400 °C": {"free_energy_of_reaction_eV": 2.58}, "900 °C": {"free_energy_of_reaction_eV": 3.34}}}}, {"cell": 1, "atoms_M_and_X": [78, 22], "chosen_for": "being typical", "outcome": "By DFT, the molecule splits at another bond first, so only these products are given, as DFT relaxed them from the potential's. M and X stay bonded in the products.", "over_the_free_gas_and_the_bare_film_eV": {"products": {"r²SCAN+rVV10": 2.23, "r²SCAN": 2.62, "rev-vdW-DF2": 2.52, "PBE0-D3(BJ)": 2.2}}, "r²SCAN+rVV10": {"zero-point_energies_to_add_eV": {"products": 0.14}, "bare_film": {"M's_neighbours_Å": "O 1.62, O 1.62, O 1.64, O 1.65", "X's_neighbours_Å": "Si 1.65, Zn 1.94, Zn 1.96", "angles_at_X_from_M_degrees": [117, 134], "distances_Å": {"M–X": 1.65}, "Bader_charges": {"M": 3.23, "X": -1.47}, "gap_at_Γ_eV": {"r²SCAN+rVV10": 2.72, "PBE0-D3(BJ)": 4.84}}, "products": {"distances_Å": {"M–X": 1.72, "M–Y": 2.46, "Y–H": 2.64, "X–H": 1.0}, "Bader_charges": {"M": 3.2, "X": -1.46, "Y": -0.7, "H": 0.66}, "Y's_neighbours_Å": "Zn 2.33, Si 2.46, Zn 2.49", "other_bonds_changed": {"made": {"O–Si": 1, "O–Zn": 1, "Zn–Cl(Y)": 2}, "parted": {"O–Zn": 3}}, "gap_at_Γ_eV": {"r²SCAN+rVV10": 2.74, "PBE0-D3(BJ)": 4.81}}, "atoms_about_M_in_the_products_Å": "Si(M) 0.00 0.00 0.00; O 0.52 -1.52 0.23; O 0.58 0.29 -1.49; O -1.56 -0.37 0.44; O(X) 1.03 0.75 1.15; H(H) 0.75 1.63 1.55; Cl(Y) -1.05 2.20 -0.30; Zn -1.28 -2.36 -0.48; Zn -1.44 -0.43 2.39; Zn 3.17 0.11 0.31; Zn 1.68 0.00 3.01; Zn -3.21 1.85 0.88; O 0.30 2.76 2.66; O 2.06 3.49 -0.14; O 3.61 -0.08 2.25; Zn 0.77 4.00 1.23; Si -1.23 2.55 3.25; Zn -1.30 4.41 -1.00; O -0.91 4.96 0.81", "rates": {"25 °C": {"free_energy_of_reaction_eV": 2.81}, "400 °C": {"free_energy_of_reaction_eV": 3.41}, "900 °C": {"free_energy_of_reaction_eV": 4.17}}}}, {"cell": 2, "atoms_M_and_X": [67, 19], "chosen_for": "a low top", "outcome": "By DFT, the molecule splits at another bond first, so only these products are given, as DFT relaxed them from the potential's. M and X stay bonded in the products.", "over_the_free_gas_and_the_bare_film_eV": {"products": {"r²SCAN+rVV10": 0.67, "r²SCAN": 1.06, "rev-vdW-DF2": 0.94, "PBE0-D3(BJ)": 0.67}}, "r²SCAN+rVV10": {"zero-point_energies_to_add_eV": {"products": 0.17}, "bare_film": {"M's_neighbours_Å": "O 1.60, O 1.64, O 1.65, O 1.69", "X's_neighbours_Å": "Si 1.65, Zn 2.05, Zn 2.13, Zn 2.33", "angles_at_X_from_M_degrees": [89, 121, 123], "distances_Å": {"M–X": 1.65}, "Bader_charges": {"M": 3.21, "X": -1.48}, "gap_at_Γ_eV": {"r²SCAN+rVV10": 2.75, "PBE0-D3(BJ)": 4.85}}, "products": {"distances_Å": {"M–X": 1.95, "M–Y": 2.15, "Y–H": 3.48, "X–H": 0.98}, "Bader_charges": {"M": 3.17, "X": -1.36, "Y": -0.73, "H": 0.63}, "Y's_neighbours_Å": "Si 2.15, Zn 2.47", "other_bonds_changed": {"made": {"Zn–Cl(Y)": 1}, "parted": {"O(X)–Zn": 1}}, "gap_at_Γ_eV": {"r²SCAN+rVV10": 2.8, "PBE0-D3(BJ)": 4.89}}, "atoms_about_M_in_the_products_Å": "Si(M) 0.00 0.00 0.00; O -1.31 -0.61 0.78; O 0.30 1.23 1.07; O -0.68 0.32 -1.52; O(X) 1.67 0.51 -0.85; Cl(Y) 0.93 -1.94 0.00; H(H) 1.83 1.40 -0.46; Zn -1.20 0.15 2.58; Si -1.99 1.37 -1.67; Zn 0.94 1.01 -2.66; Zn -0.19 3.19 0.32; Zn 1.82 1.28 2.36; Zn 3.46 -0.09 0.10; O 3.21 1.62 0.96; Zn 1.72 -2.72 -2.21; O 1.75 3.68 0.15; O 2.39 -0.96 -3.28; O 0.85 -4.29 -1.51; Si 3.24 3.23 0.72; O 3.04 1.82 -3.07", "rates": {"25 °C": {"free_energy_of_reaction_eV": 1.29}, "400 °C": {"free_energy_of_reaction_eV": 1.89}, "900 °C": {"free_energy_of_reaction_eV": 2.68}}}}, {"cell": 3, "atoms_M_and_X": [67, 2], "chosen_for": "being typical", "outcome": "Once put beside the bond, the molecule falls apart with no barrier. It was let go from a structure that the potential had relaxed with the molecule held together, which is no minimum, and which r²SCAN+rVV10 at 400 eV puts about 4.1 eV over the free gas. The products' lowest form is 0.13 eV under the path's own end.", "over_the_free_gas_and_the_bare_film_eV": {"products": {"r²SCAN+rVV10": 1.5, "r²SCAN": 1.89, "rev-vdW-DF2": 1.6, "PBE0-D3(BJ)": 1.61}}, "r²SCAN+rVV10": {"zero-point_energies_to_add_eV": {"products": 0.17}, "bare_film": {"M's_neighbours_Å": "O 1.61, O 1.63, O 1.64, O 1.64", "X's_neighbours_Å": "Si 1.63, Zn 1.89, Zn 1.98", "angles_at_X_from_M_degrees": [122, 129], "distances_Å": {"M–X": 1.63}, "Bader_charges": {"M": 3.22, "X": -1.48}, "gap_at_Γ_eV": {"r²SCAN+rVV10": 2.74, "PBE0-D3(BJ)": 4.85}}, "products": {"distances_Å": {"M–X": 3.13, "M–Y": 2.06, "Y–H": 3.89, "X–H": 0.98}, "Bader_charges": {"M": 3.16, "X": -1.25, "Y": -0.77, "H": 0.62}, "Y's_neighbours_Å": "Si 2.06, Zn 2.74, Zn 2.76", "other_bonds_changed": {"made": {"O–Zn": 4}, "parted": {"O–Zn": 5}}, "gap_at_Γ_eV": {"r²SCAN+rVV10": 2.73, "PBE0-D3(BJ)": 4.84}}, "atoms_about_M_in_the_products_Å": "Si(M) 0.00 0.00 0.00; O -0.69 -1.37 0.48; O 1.56 0.01 -0.40; O -0.30 1.16 1.08; Cl(Y) -0.87 0.53 -1.79; Zn 2.44 -1.51 0.36; Zn -1.29 -1.26 2.37; O(X) -0.01 -2.34 -2.08; Zn -0.44 -3.22 -0.04; O 1.51 -3.24 -0.01; Zn -3.41 -0.48 -1.64; Zn 1.76 -2.11 -2.68; Zn -1.29 -1.62 -3.46; H(H) -0.16 -3.24 -2.43; O -2.94 -2.00 -2.60; O -3.50 1.29 -2.40; O -1.00 2.36 -4.06; O -1.45 -4.57 -0.99; O 2.70 -3.80 -2.30; O -0.51 -3.20 -4.43; Zn -2.11 -5.11 -2.79", "rates": {"25 °C": {"free_energy_of_reaction_eV": 2.12}, "400 °C": {"free_energy_of_reaction_eV": 2.72}, "900 °C": {"free_energy_of_reaction_eV": 3.5}}}}, {"cell": 3, "atoms_M_and_X": [70, 3], "chosen_for": "a low top", "outcome": "By DFT, the molecule splits at another bond first, so only these products are given, as DFT relaxed them from the potential's.", "over_the_free_gas_and_the_bare_film_eV": {"products": {"r²SCAN+rVV10": 0.66, "r²SCAN": 1.05, "rev-vdW-DF2": 0.77, "PBE0-D3(BJ)": 0.81}}, "r²SCAN+rVV10": {"zero-point_energies_to_add_eV": {"products": 0.16}, "bare_film": {"M's_neighbours_Å": "O 1.61, O 1.61, O 1.65, O 1.66", "X's_neighbours_Å": "Si 1.61, Zn 1.93, Zn 2.07", "angles_at_X_from_M_degrees": [100, 163], "distances_Å": {"M–X": 1.61}, "Bader_charges": {"M": 3.22, "X": -1.5}, "gap_at_Γ_eV": {"r²SCAN+rVV10": 2.74, "PBE0-D3(BJ)": 4.85}}, "products": {"distances_Å": {"M–X": 2.73, "M–Y": 2.2, "Y–H": 3.48, "X–H": 0.98}, "Bader_charges": {"M": 3.14, "X": -1.28, "Y": -0.75, "H": 0.63}, "Y's_neighbours_Å": "Si 2.20, Zn 2.49, Zn 2.77, Zn 2.79", "other_bonds_changed": {"made": {"O–Zn": 4, "Zn–Cl(Y)": 1}, "parted": {"O–Zn": 3}}, "gap_at_Γ_eV": {"r²SCAN+rVV10": 2.67, "PBE0-D3(BJ)": 4.76}}, "atoms_about_M_in_the_products_Å": "Si(M) 0.00 0.00 0.00; O -1.12 1.05 0.41; O 1.48 0.61 0.02; O -0.06 -1.40 0.83; Cl(Y) -0.05 -0.66 -2.09; H(H) -2.56 -0.79 0.31; O(X) -2.43 -1.09 -0.61; Zn -0.91 1.09 2.41; Zn 2.28 0.15 1.77; Zn -1.06 -2.68 -0.50; Zn -2.85 2.07 0.75; O -3.08 -0.38 2.08; Zn -2.20 0.17 -3.03; Zn -3.79 -2.24 -1.23; O -3.05 -1.51 -3.23; O -2.48 -3.88 -0.99; Zn 0.66 -0.17 -4.75; Si -4.51 -1.07 1.83; O -4.47 -2.49 1.05; O -5.33 -0.16 0.72", "rates": {"25 °C": {"free_energy_of_reaction_eV": 1.26}, "400 °C": {"free_energy_of_reaction_eV": 1.86}, "900 °C": {"free_energy_of_reaction_eV": 2.63}}}}, {"cell": 3, "atoms_M_and_X": [70, 26], "chosen_for": "being typical", "outcome": "Once put beside the bond, the molecule falls apart with no barrier. It was let go from a structure that the potential had relaxed with the molecule held together, which is no minimum, and which r²SCAN+rVV10 at 400 eV puts about 3.3 eV over the free gas. M and X stay bonded in the products.", "over_the_free_gas_and_the_bare_film_eV": {"products": {"r²SCAN+rVV10": 0.89, "r²SCAN": 1.27, "rev-vdW-DF2": 1.12, "PBE0-D3(BJ)": 0.88}}, "r²SCAN+rVV10": {"zero-point_energies_to_add_eV": {"products": 0.15}, "bare_film": {"M's_neighbours_Å": "O 1.61, O 1.61, O 1.65, O 1.66", "X's_neighbours_Å": "Si 1.61, Zn 1.94, Zn 1.95", "angles_at_X_from_M_degrees": [108, 143], "distances_Å": {"M–X": 1.61}, "Bader_charges": {"M": 3.22, "X": -1.48}, "gap_at_Γ_eV": {"r²SCAN+rVV10": 2.74, "PBE0-D3(BJ)": 4.85}}, "products": {"distances_Å": {"M–X": 1.68, "M–Y": 2.72, "Y–H": 3.68, "X–H": 0.97}, "Bader_charges": {"M": 3.21, "X": -1.43, "Y": -0.62, "H": 0.63}, "Y's_neighbours_Å": "Zn 2.24, Zn 2.26", "other_bonds_changed": {"made": {"O–Zn": 1, "Zn–Cl(Y)": 2}, "parted": {"O–Zn": 5, "O(X)–Zn": 1}}, "gap_at_Γ_eV": {"r²SCAN+rVV10": 2.79, "PBE0-D3(BJ)": 4.84}}, "atoms_about_M_in_the_products_Å": "Si(M) 0.00 0.00 0.00; O 0.75 -0.93 1.08; O -1.36 -0.61 -0.66; O 0.97 0.08 -1.36; O(X) -0.02 1.62 0.44; H(H) 0.60 2.13 -0.12; Zn -0.18 -2.16 -1.63; Cl(Y) -1.69 0.30 2.11; Zn 0.01 1.65 2.68; O 1.90 1.80 2.62; O 0.04 3.08 -2.17; Zn -1.98 3.54 0.98; O 2.98 2.63 -1.73; O -1.29 3.17 2.70; Si -1.22 3.93 -1.57; Zn -1.81 -1.13 3.86; O -4.35 0.22 1.16; O -0.54 4.63 -0.24; O 2.59 3.80 1.11; Zn 1.73 4.08 -2.01; Si -4.38 -0.92 2.36; O -3.74 -0.72 3.82", "rates": {"25 °C": {"free_energy_of_reaction_eV": 1.49}, "400 °C": {"free_energy_of_reaction_eV": 2.08}, "900 °C": {"free_energy_of_reaction_eV": 2.83}}}, "doubts": ["Some of these results are doubtful; see the notes after them."], "notes_on_the_results": {"doubts": ["With the gas taken from the path's start, the film relaxes to a form 0.56 eV over its first, so energies over the bare film may be too high by as much."]}}, {"cell": 3, "atoms_M_and_X": [72, 31], "chosen_for": "a low top and low products", "outcome": "By DFT, the molecule splits at another bond first, so only these products are given, as DFT relaxed them from the potential's.", "over_the_free_gas_and_the_bare_film_eV": {"products": {"r²SCAN+rVV10": -0.48, "r²SCAN": -0.09, "rev-vdW-DF2": -0.28, "PBE0-D3(BJ)": -0.37}}, "r²SCAN+rVV10": {"zero-point_energies_to_add_eV": {"products": 0.15}, "bare_film": {"M's_neighbours_Å": "O 1.59, O 1.65, O 1.66, O 1.67", "X's_neighbours_Å": "Si 1.66, Zn 1.95, Zn 2.04", "angles_at_X_from_M_degrees": [125, 130], "distances_Å": {"M–X": 1.66}, "Bader_charges": {"M": 3.22, "X": -1.47}, "gap_at_Γ_eV": {"r²SCAN+rVV10": 2.74, "PBE0-D3(BJ)": 4.85}}, "products": {"distances_Å": {"M–X": 3.66, "M–Y": 2.24, "Y–H": 3.21, "X–H": 0.98}, "Bader_charges": {"M": 3.14, "X": -1.27, "Y": -0.74, "H": 0.63}, "Y's_neighbours_Å": "Si 2.24, Zn 2.52, Zn 2.62", "other_bonds_changed": {"made": {"Zn–Cl(Y)": 1}, "parted": {"O(X)–Zn": 1}}, "gap_at_Γ_eV": {"r²SCAN+rVV10": 2.66, "PBE0-D3(BJ)": 4.77}}, "atoms_about_M_in_the_products_Å": "Si(M) 0.00 0.00 0.00; O -1.21 1.00 0.06; O -0.34 -1.50 0.44; O 0.98 0.06 -1.28; Cl(Y) 1.64 0.29 1.51; Zn 0.70 -2.78 -0.70; H(H) -1.09 1.92 2.01; O 1.26 2.78 0.22; O(X) -0.66 2.20 2.86; Zn 1.20 2.75 2.27; O -2.88 2.75 1.39; Zn -0.86 0.29 4.13; Zn 1.85 -0.73 3.80; O 0.96 0.76 4.70; O 2.79 2.18 3.51; Zn -2.04 3.90 2.94", "rates": {"25 °C": {"free_energy_of_reaction_eV": 0.12}, "400 °C": {"free_energy_of_reaction_eV": 0.7}, "900 °C": {"free_energy_of_reaction_eV": 1.45}}}}], "run_times": ["r²SCAN+rVV10 relaxation of the film alone, in VASP, 3 runs (112 atoms): 537 to 803 s each on 16 vCPUs (AMD EPYC, Intel Xeon).", "a search for the reaction's paths with the learned potential PET-MAD and D3(BJ), 3 runs (114 atoms): 6,796 to 10,787 s each on 8 vCPUs (AMD EPYC, Intel Xeon).", "r²SCAN+rVV10 search for the saddle and its two sides, in VASP, with the learned potential PET-MAD choosing the steps, 7 runs (114 atoms): 1,956 to 16,226 s each on 16 vCPUs (AMD EPYC, Intel Xeon).", "r²SCAN+rVV10 relaxation of the products, in VASP, with the learned potential PET-MAD choosing the steps, 7 runs (114 atoms): 347 to 777 s each on 16 vCPUs (AMD EPYC, Intel Xeon).", "single points in r²SCAN+rVV10, then rev-vdW-DF2, then r²SCAN, then PBE0-D3(BJ), in VASP, 11 runs (2 to 114 atoms): 176 to 6,707 s each on 16 vCPUs (AMD EPYC, Intel Xeon).", "r²SCAN+rVV10 vibrations of the reacting atoms, by finite differences, in VASP, 14 runs (112 to 114 atoms): 1,420 to 3,547 s each on 16 vCPUs (AMD EPYC, Intel Xeon).", "r²SCAN+rVV10 single points with no spin, opposed spins and as a triplet, in VASP, 7 runs (114 atoms): 1,001 to 1,814 s each on 16 vCPUs (AMD EPYC, Intel Xeon).", "r²SCAN+rVV10 relaxation of the film once the gas is taken out, in VASP, with the learned potential PET-MAD choosing the steps, 7 runs (112 atoms): 990 to 2,196 s each on 16 vCPUs (AMD EPYC).", "r²SCAN+rVV10 relaxation and vibrations of the free gas, in VASP (2 atoms): 303 s on 16 vCPUs (Intel Xeon)."]}